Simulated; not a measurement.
{"formula": "CuBi", "space_group": "Pmma", "property": "Seebeck coefficient against doping and temperature", "of": {"carriers": "holes"}, "method": {"name": "Boltzmann equation at a constant relaxation time, on r²SCAN's bands with spin–orbit coupling and without rVV10", "program": "The DFT code and BoltzTraP2 26.3.1", "known_error": "In our tests on six undoped semimetals at 300 K, it had the wrong sign in four, and missed the measured coefficients by 9 to 177 μV/K. In later tests with the DFT code on ScAs and WSi₂, whose bands overlap by over 1 eV, it had the right signs, and missed their small coefficients by up to 7 μV/K. Our only test on a doped crystal whose bands overlap by over 0.1 eV in r²SCAN was Cu₃SbSe₄, which is really a semiconductor, and there it missed measured coefficients by up to 340 μV/K."}, "notes": ["Each mass is that of one parabolic band with as many holes and the same conductivity or Seebeck coefficient. Those are of the holes alone, and count the undoped crystal's own among them.", "The values without an axis are for grains of all orientations side by side.", "While one sign of carrier conducts, the coefficient depends on how the relaxation time changes with energy, and not on its length. The second set of values has scattering in proportion to the density of states, which in doped crystals missed measurements by more, nearly always falling short, and sometimes had the wrong sign. Among undoped semimetals it had the measured sign in CoSi, NbP, NbAs, TaAs and ScAs, but on r²SCAN's bands not in Fe₂VAl.", "Doping only moves the Fermi level in the static crystal's bands, which is crude at 10²¹ per cm³. Phonon drag and polarons are left out, and whether the crystal can be so doped or so heated isn't calculated.", "The remaining notes are on the crystal's structure and ground state.", "The measured crystal that matches it was made under high pressure, and may be only metastable at normal pressure."], "caution": "Some of these results are doubtful; see the notes after them.", "values": {"seebeck_coefficient_microvolt_per_K": null}, "structure": {"cell": {"a": 5.12, "b": 4.217, "c": 8.024}, "sites": [["Cu", "2a", 0, 0, 0], ["Cu", "2f", 0.25, 0.5, 0.0784], ["Bi", "2e", 0.25, 0, 0.3115], ["Bi", "2f", 0.25, 0.5, 0.7459]], "relaxed_in": "r²SCAN+rVV10", "starting_structure": "a measured one from the Crystallography Open Database"}, "ground_state": {"method": "r²SCAN+rVV10", "program": "dft", "energy_above_hull_meV_per_atom": 78, "magnetic_order": "none"}, "notes_on_the_results": {"notes": ["The interpolation misses further points by about 14 meV, which is more than our check allows. So the figures are only a guide, and aren't counted as this crystal's values.", "The undoped crystal's own electrons and holes change the coefficient by 10 μV/K or more up to 10²¹ per cm³ at 300 K, up to 10²¹ at 600 K and up to 10²¹ at 900 K, and the second set's often at heavier doping and lower temperature too. Those values, of which some even have their sign reversed, hang on the overlap, and on giving electrons and holes the same relaxation time. r²SCAN can close a real gap.", "The bands have an overlap of 2.02 eV, against an overlap of 1.70 eV without spin–orbit coupling. A narrow gap or an overlap can change much with the method, and these results with it.", "Within 0.3 eV of their top, the valence bands have maxima at a point near k = (0, 0, 0.27) (2 valleys). Here k is in the reciprocal axes of the conventional cell. Valleys with a barrier of under 15 meV between them count as one.", "BoltzTraP2 interpolated the bands from 820 k-points that symmetry leaves distinct, and misses further points in and around the overlap by about 14 meV.", "If the real crystal has a gap, even HSE06 may leave it too narrow or closed, since the structure was relaxed without one, which can move the bonds that set it.", "The undoped values hang on the overlap, and the coefficient above all on the assumption that electrons and holes have the same relaxation time.", "No doping that was calculated gives the coefficient the carriers' own sign, so they have no power factor.", "The remaining notes are on the crystal's structure and ground state.", "Learned potentials relaxed some other structures of this formula and put them higher, and DFT didn't calculate them, so one may still be lower."]}, "run_times": {"this_property": ["r²SCAN single point, 2 runs (8 atoms): 7 s (48 k-points) and 19 s (504 k-points) on 4 vCPUs (AMD EPYC).", "r²SCAN single point with band energies (8 atoms, 252 k-points, bands at 240 k-points): 14 s on 16 vCPUs (AMD EPYC).", "r²SCAN+SOC single point with band energies, 5 runs (8 atoms, 320 k-points): from 33 s (bands at 54 k-points) to 63 s (bands at 263 k-points) on 16 vCPUs (AMD EPYC), summing to 4.2 min.", "BoltzTraP2, band interpolation and Boltzmann transport (8 atoms, 12 bands, 820 irreducible k-points): 29 s on 4 vCPUs (Intel Xeon).", "BoltzTraP2, band interpolation and search for valleys (8 atoms, 12 bands, 820 irreducible k-points): 23 s on 4 vCPUs (Intel Xeon).", "Together these used 76 vCPU-minutes."]}}